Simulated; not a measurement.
{"formula": "InAlP2", "space_group": "P-4m2", "property": "electronic permittivity and Born charges", "method": {"name": "HSE06 perturbation theory, with the ions held, on the structure from r²SCAN", "program": "dft", "known_error": "In our tests of HSE06 on 19 crystals without moments, the electronic permittivity was typically 2% from the measured one, and at worst 35% too low."}, "notes": ["The indices and the reflectance, at normal incidence, hold well below the gap and above the vibrations, and the polarisability is by Clausius and Mossotti's relation. A single permittivity is a mean over directions, and the single index and the reflectance follow from the mean electronic permittivity. The principal indices are listed lowest first, and the birefringence is their spread.", "Tensors have x along a and y in the plane of a and b, and a Born tensor is that of the atom at its site's listed position, with a row for each direction of the field.", "The structure's stability wasn't tested in HSE06.", "The remaining notes are on the crystal's structure and ground state.", "The gap in r²SCAN is typically 20 to 30% too narrow, by our tests."], "caution": "The crystal's structure or ground state is in some doubt; see the notes after the results.", "structure": {"cell": {"a": 4.017, "c": 5.693}, "sites": [["In", "1a", 0, 0, 0], ["Al", "1c", 0.5, 0.5, 0.5], ["P", "2g", 0, 0.5, 0.2725]], "relaxed_in": "r²SCAN", "starting_structure": "a calculated one, made by putting other elements into a structure from the Materials Project or the Crystallography Open Database and relaxing it with the learned potential PET-OMat"}, "values": {"electronic_permittivity": 8.08, "refractive_index": 2.84, "principal_refractive_indices": [2.837, 2.837, 2.856], "birefringence": 0.019, "reflectance_below_the_gap": 0.23, "electronic_polarisability_Å3_per_formula_unit": 15.4, "electronic_permittivity_tensor": [[8.05, 0, 0], [0, 8.05, 0], [0, 0, 8.16]], "born_charges_e": [{"site": "In", "mean": 2.49, "tensor": [[2.43, 0, 0], [0, 2.43, 0], [0, 0, 2.59]]}, {"site": "Al", "mean": 2.3, "tensor": [[2.36, 0, 0], [0, 2.36, 0], [0, 0, 2.2]]}, {"site": "P", "mean": -2.39, "tensor": [[-2.49, 0, 0], [0, -2.3, 0], [0, 0, -2.39]]}]}, "measured": ["Measured on AlInP2 (alloy, F-43m): refractive index 2.9251 (film, at 1735.21 nm, spectroscopic ellipsometry at 1.735 µm)."], "ground_state": {"method": "r²SCAN", "program": "dft", "energy_above_hull_meV_per_atom": 14, "magnetic_order": "none"}, "notes_on_the_results": {"notes": ["The remaining notes are on the crystal's structure and ground state.", "Another structure of this formula, one from Alexandria in space group I-42d, lies 14 meV per atom below the crystal."]}, "run_times": {"this_property": ["HSE06 single point (4 atoms, 75 k-points): 6 s on 16 vCPUs (AMD EPYC).", "HSE06 DFPT permittivity and Born charges with their ground state (4 atoms, 75 k-points, 800-point k-mesh for the field's response in a reduced basis, 3×3×3 k-mesh for the exact exchange in that response): 2.7 min on 16 vCPUs (AMD EPYC).", "Together these used 44 vCPU-minutes."]}}